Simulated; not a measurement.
{"formula": "Ti4Ir3Pd", "space_group": "Pmma", "property": "Mössbauer parameters", "of": {"nucleus": "193Ir"}, "method": {"name": "r²SCAN", "program": "dft", "known_error": "These runs use's own PAW data, which differ from the ground state's."}, "notes": ["Spin–orbit coupling is left out, which can move the gradients at and beside Ir. In our tests it moved some heavy elements' by next to nothing, and Bi's in Bi₂Se₃ by over half."], "caution": "Some of these results are doubtful; see the notes after them.", "structure": {"cell": {"a": 8.992, "b": 5.796, "c": 4.617}, "sites": [["Ti", "4g", 0, 0.2452, 0], ["Ti", "4k", 0.25, 0.2468, 0.4264], ["Ir", "2c", 0, 0, 0.5], ["Ir", "2e", 0.25, 0, 0.9058], ["Ir", "2f", 0.25, 0.5, 0.9237], ["Pd", "2d", 0, 0.5, 0.5]], "relaxed_in": "r²SCAN", "starting_structure": "a calculated one from the Alexandria database"}, "values": {"sites": {"Ir1": {"isomer_shift_mm_per_s": 1.69, "quadrupole_splitting_mm_per_s": 1.34, "Vzz_1e21_V_per_m2": 8.13, "asymmetry": 0.65, "Vzz_axis": "at 42° to its shortest bond (to Ti)"}, "Ir2": {"isomer_shift_mm_per_s": 1.25, "quadrupole_splitting_mm_per_s": 0.96, "Vzz_1e21_V_per_m2": 5.94, "asymmetry": 0.54, "Vzz_axis": "along c"}, "Ir3": {"isomer_shift_mm_per_s": 1.56, "quadrupole_splitting_mm_per_s": -1.38, "Vzz_1e21_V_per_m2": -8.93, "asymmetry": 0.16, "Vzz_axis": "along b (towards a neighbouring Ir)"}}, "mean_isomer_shift_mm_per_s": 1.5}, "ground_state": {"method": "r²SCAN", "program": "dft", "energy_above_hull_meV_per_atom": 37, "magnetic_order": "none"}, "notes_on_the_results": {"notes": ["The parameters are for atoms at rest. Velocities are for the γ ray of 73 keV. The splitting has the sign of eQVzz, for the ground level's tabulated quadrupole moment Q of +751 mb (Stone, IAEA, INDC(NDS)-0833, 2021). A site's number counts its element's sites in the structure's order.", "At Ir2, a coarser mesh of k-points changes the quadrupole splitting by 0.14 mm/s.", "At Ir3, a coarser mesh of k-points changes the quadrupole splitting by 0.14 mm/s.", "By Löwdin's projections in the DFT code, Ir1's d orbitals hold 8.02 electrons, and dxy + dx²−y² − (dxz + dyz)/2 − dz² is −0.08, with z along the axis of Vzz; Ir2's d orbitals hold 8.00 electrons, and dxy + dx²−y² − (dxz + dyz)/2 − dz² is −0.04, with z along the axis of Vzz; Ir3's d orbitals hold 8.00 electrons, and dxy + dx²−y² − (dxz + dyz)/2 − dz² is +0.05, with z along the axis of Vzz. These counts move charge from anions to cations, so they compare only between sites with like neighbours, and to about 0.03 electron. A positive imbalance makes Vzz more positive, but uneven p orbitals, which aren't counted, often outweigh it.", "The isomer shift is against Ir metal, from the density at the nucleus by a straight line that is fitted to the measured shifts of 7 sites. So few sites make the known error itself unsure, and five of them are complex ions, which we calculated in salts of our own choice."]}, "run_times": {"this_property": ["r²SCAN single point with electric field gradients (16 atoms, 792 k-points): 3.0 min on 4 vCPUs (Intel Xeon).", "r²SCAN single point with electric field gradients on a coarser k-mesh as a check (16 atoms, 378 k-points): 3.0 min on 4 vCPUs (Intel Xeon).", "r²SCAN single point (16 atoms, 378 k-points): 20 s on 16 vCPUs (AMD EPYC).", "Together these used 30 vCPU-minutes."]}}